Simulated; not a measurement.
{"step": "CH2CNHC* → CH2CNC* + H*", "face": "Rh(111)", "about": "Part of a network of reactions for the thermal atomic layer deposition of Rh on itself. The slab was cut from the crystal at rev-vdW-DF2's lattice (a = 3.811 Å), and is 6.6 Å thick, with its lowest 50% of atoms held. In rev-vdW-DF2's tests of this slab with Cl, CO and an adatom, a finer k-mesh than the energies' moved an energy of adsorption by up to 0.01 eV (0.6%), a wider cell (where the site was the same) by 0.04 eV (2.1%), and more held layers by 0.06 eV (3.0%), where the percentages are of those energies' mean size. The clean slab has no moment in rev-vdW-DF2, but r²SCAN+rVV10 has a magnetic state that is 3 meV an atom lower, which isn't used.", "method": "Plane-wave PAW DFT in our DFT code. rev-vdW-DF2 made the structures and vibrations, from starts that learned potentials proposed, and r²SCAN+rVV10, optB88-vdW and RPBE are single points on those structures. optB88-vdW is close kin to rev-vdW-DF2, so their agreement shows little, and RPBE has no dispersion, so it binds large fragments too weakly. A star marks what is adsorbed. Each fragment is alone in its cell on a clean face, where a film that grows is crowded and rough. Energies are electronic, with no zero-point energy unless they say so. The slab is Rh64, with its lowest 32 atoms held, in a cell of 1.01 nm² by 22.5 Å, with a dipole correction. Its k-mesh is 2×2 shifted for structures and 3×3 shifted for energies, which are extrapolated from a Gaussian smearing of 0.2 eV. Each energy had a search for lower electronic states. rev-vdW-DF2's also tested for a magnet, and the other methods have spin only where it found one. Wavenumbers are with the slab held still, so by the reduced mass the stretch of a bond to one of its atoms is too low, by up to about half where that atom is much the lighter. Reactants and products are each at their lowest found, and apart, from runs that aren't among those timed here. Atoms count as bonded within 1.22 times the sum of their covalent radii plus 0.1 Å, and hollows of different stacking aren't told apart.", "search": "The learned potential PET-MAD began 18 scans and 40 guesses with the bonds half made, and refined the lowest, which it also tried at 24 other places. Another learned potential climbed from 32 copies of the lowest tops. DFT tried 3 of the lowest paths, and a lower one may exist. Moves between sites and conformers are taken to be faster than the step. One calculator jumped between all these structures, which is the likely cause of any warning on its trajectory's energy.", "known_errors": ["Against 15 barriers of small molecules on Ru, Rh, Ir and NiAl, derived from measurements (three are those of functionals that match molecular beams, one of them RPBE), the mean absolute error was 0.41 eV (46% of the mean size) in rev-vdW-DF2, 0.50 (55%) in r²SCAN+rVV10, 0.35 (39%) in optB88-vdW and 0.16 (18%) in RPBE. On average rev-vdW-DF2 put the 7 from the gas 0.56 eV (77%) too low, the 5 splittings on the surface 0.29 eV (31%) too low and the 3 recombinations 0.28 eV (22%) too high. In rev-vdW-DF2, 29 differences between them of over 0.2 eV (0.87 on average) were 58% off, and 86% had the right sign. So rev-vdW-DF2 missed our pass mark (0.2 eV and 25%, with differences under 50% off and 85% right in sign). RPBE met it. Trends between faces are barely tested. No measured case had a halogen, a precursor or a large ligand, or was on Mo or a silicide.", "A random 162 steps were searched again on PET-MAD alone, about three times as hard and from another seed. In rev-vdW-DF2 its top was over 0.1 eV lower (about 14% of a typical barrier) in 24, and that much higher in 11. Only 10 of the lower ones were converged saddles that lead to the products, and those were at most 0.5 eV lower.", "As a test of the program alone, VASP made r²SCAN+rVV10 single points on the same structures for 1099 steps of smaller fragments without spin. Its barriers differed from our DFT code's by a mean 0.004 eV (0.6% of their mean size), and by at most 0.03."], "outcome": "The top is a saddle that was converged on DFT's forces, with a negative curvature along its mode. DFT relaxations from its two sides gave the structures before and after it. Those could stop at 0.05 eV/Å, so either may be a shelf and no true minimum.", "top_above_the_reactants_eV": {"rev-vdW-DF2": 1.29, "r²SCAN+rVV10": 1.34, "optB88-vdW": 1.33, "RPBE": 1.34, "range": "0.05 eV, 4% of their mean size (0.05 eV without RPBE)"}, "reaction_energy_eV": {"rev-vdW-DF2": -0.02, "r²SCAN+rVV10": -0.09, "optB88-vdW": -0.01, "RPBE": -0.02, "range": "0.08 eV, of values near zero (0.08 eV without RPBE)", "signs": "too near zero to tell"}, "rates": {"about": "By transition-state theory, at kT/h over the highest in free energy of the top and the two sides, with no tunnelling, diffusion or count of equivalent paths. Where two fragments meet, a constant is per site, and is to be multiplied by both coverages. The adsorbate's atoms vibrate harmonically on a rigid slab, with imaginary modes and those under 50 cm⁻¹ raised to that, which understates the entropy of what is loosely bound.", "°C": [200, 300, 400], "forward": {"rev-vdW-DF2_zero_point_change_to_the_top_eV": -0.18, "rev-vdW-DF2_prefactor_over_the_top_at_300_°C_per_s": "6.8e+12", "log10_rate_constant_per_s": {"rev-vdW-DF2": [1.0, 3.1, 4.6], "r²SCAN+rVV10": [0.4, 2.7, 4.2], "optB88-vdW": [0.5, 2.7, 4.3], "RPBE": [0.4, 2.7, 4.2], "range": [0.6, 0.4, 0.4], "range_without_RPBE": [0.6, 0.4, 0.4]}}, "backward": {"rev-vdW-DF2_zero_point_change_to_the_top_eV": -0.03, "rev-vdW-DF2_prefactor_over_the_top_at_300_°C_per_s": "8.8e+12", "log10_rate_constant_per_s": {"rev-vdW-DF2": [-0.8, 1.7, 3.4], "r²SCAN+rVV10": [-2.0, 0.6, 2.5], "optB88-vdW": [-1.1, 1.4, 3.1], "RPBE": [-1.3, 1.2, 3.0], "range": [1.2, 1.1, 0.9], "range_without_RPBE": [1.2, 1.1, 0.9]}}}, "in_rev-vdW-DF2": {"apart": {"CH2CNHC*": "C to 3 Rh (×2); N to 1 Rh; C to 1 Rh", "CH2CNC*": "C to 3 Rh; N to 1 Rh; C to 2 Rh; C to 1 Rh", "H*": "H to 3 Rh"}, "along_the_path": {"before": {"eV_against_the_top_on_the_structures_mesh": -1.28, "parting_N2–H3_Å": 1.03, "bonded": "C to 3 Rh (×2); N to 1 Rh; C to 1 Rh"}, "top": {"eV_against_the_top_on_the_structures_mesh": 0.0, "parting_N2–H3_Å": 1.47, "bonded": "C to 3 Rh; N to 1 Rh; H to 1 Rh; C to 2 Rh; C to 1 Rh"}, "after": {"eV_against_the_top_on_the_structures_mesh": -1.31, "parting_N2–H3_Å": 3.95, "bonded": "C to 3 Rh; N to 1 Rh; H to 3 Rh; C to 2 Rh; C to 1 Rh"}}, "at_the_top": {"bonds_to_the_slab_Å": {"C1–Rh(s)": [1.92, 1.99, 2.12], "N2–Rh(s)": [2.17], "H3–Rh(s)": [1.75], "C4–Rh(s)": [2.02, 2.31], "C5–Rh(s)": [2.16]}, "own_bonds_Å": {"C1–N2": 1.39, "N2–C4": 1.43, "C4–C5": 1.44, "C5–H6": 1.1, "C5–H7": 1.09}, "bader_charge_e": -0.5, "bader_charges_e": {"C1": 0.09, "N2": -0.91, "H3": 0.15, "C4": 0.16, "C5": -0.1, "H6": 0.04, "H7": 0.06}, "work_function_eV": {"clean": 5.43, "with_it": 5.21}, "d_band_centre_of_the_bonded_atoms_when_clean_eV": -1.77, "largest_move_of_a_slab_atom_Å": 0.15, "wavenumbers_cm-1": "1295i 167 215 299 355 405 451 468 546 606 633 778 850 903 1016 1075 1169 1392 1403 2961 3053", "structure_Å": "C1 0.00 0.00 1.24; N2 -1.06 -0.41 2.04; H3 -1.16 -1.80 1.57; C4 -2.32 0.17 1.68; C5 -3.51 -0.48 2.16; H6 -3.37 -1.38 2.77; H7 -4.32 0.17 2.50; Rh(s) -1.35 -1.07 -0.01; Rh(s) 1.38 -0.94 0.15; Rh(s) 0.04 1.51 0.05; Rh(s) -2.64 1.42 0.13; Rh(s) -4.05 -0.95 0.12"}}, "run_times": ["a search for a fragment's poses with the learned potential PET-MAD (71 atoms): 643 s on 16 vCPUs (Intel Xeon).", "a search for a step's saddles with the learned potential PET-MAD (71 atoms): 278 s on 16 vCPUs (AMD EPYC).", "rev-vdW-DF2 search for a saddle and its ends in our DFT code, with the learned potential PET-MAD choosing the steps, 2 runs (71 atoms): 410 to 449 s each on 16 vCPUs (AMD EPYC).", "rev-vdW-DF2 relaxation of a slab in our DFT code (64 atoms): 27 s on 16 vCPUs (AMD EPYC).", "rev-vdW-DF2 single point on a slab in our DFT code, with a search for lower electronic states, 3 runs (64 to 71 atoms): 21 to 268 s each on 16 vCPUs (AMD EPYC).", "r²SCAN+rVV10 single point on a slab in our DFT code, with a search for lower electronic states, 2 runs (64 to 71 atoms): 103 to 146 s each on 16 vCPUs (AMD EPYC).", "optB88-vdW single point on a slab in our DFT code, with a search for lower electronic states, 2 runs (64 to 71 atoms): 43 to 191 s each on 16 vCPUs (AMD EPYC, Intel Xeon).", "RPBE single point on a slab in our DFT code, with a search for lower electronic states, 2 runs (64 to 71 atoms): 26 to 36 s each on 16 vCPUs (AMD EPYC).", "searches for saddles and their ends with a learned potential, and not DFT (71 atoms): 12 s on one shared H100.", "rev-vdW-DF2 force constants of an adsorbate by finite differences in our DFT code, 2 runs (71 atoms): 258 to 414 s each on 16 vCPUs (AMD EPYC, Intel Xeon)."]}